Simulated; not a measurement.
{"formula": "K3Li2RhF9", "space_group": "P-3m1", "property": "a calculation that gave no result", "of": {"calculation": "magnetocrystalline anisotropy", "settings": {"functional": "r2SCAN", "self-consistent": false}}, "method": {"name": "magnetocrystalline anisotropy, for the crystal as relaxed in r²SCAN", "program": "dft"}, "notes": ["The remaining notes are on the crystal's structure and ground state.", "r²SCAN can choose the wrong magnetic order, or give one to a crystal that really has none."], "caution": "The crystal's structure or ground state is in some doubt; see the notes after the results.", "structure": {"cell": {"a": 5.696, "c": 7.161}, "sites": [["K", "1a", 0, 0, 0], ["K", "2d", "1/3", "2/3", 0.2975], ["Li", "2d", "1/3", "2/3", 0.8875], ["Rh", "1b", 0, 0, 0.5], ["F", "3e", 0.5, 0, 0], ["F", "6i", 0.1594, 0.8406, 0.6533]], "relaxed_in": "r²SCAN", "starting_structure": "a calculated one from the Alexandria database"}, "ground_state": {"method": "r²SCAN", "program": "dft", "energy_above_hull_meV_per_atom": 21, "magnetic_order": "ferromagnetic", "kind_of_order_is_decided_in_this_method": false}, "notes_on_the_results": {"notes": ["The anisotropy is not settled, since second variation couldn't be solved, and self-consistent runs alone aren't made for an order of so low a symmetry. The finest k-mesh has 75 points, with a smearing of 0.05 eV.", "The remaining notes are on the crystal's structure and ground state.", "The magnetic order is undecided, since the lowest states are too close to rank with confidence.", "A distortion to a lower symmetry strains the crystal by up to 0.4% and shifts atoms by up to 0.01 Å, which is averaged out in the structure that is given.", "Without a U, the gap in r²SCAN of a compound with moments on an open d shell can be several times too narrow.", "The ground state leaves out spin–orbit coupling, which is strong on Rh, and can change or remove the moments, and with them the order and any gap."]}, "run_times": {"this_calculation": ["r²SCAN single point with force-theorem magnetic anisotropy, stopped by an error (15 atoms, 75 k-points, spin-polarised): 16 s on 16 vCPUs (AMD EPYC).", "r²SCAN single point (15 atoms, 75 k-points, spin-polarised): 60 s on 4 vCPUs (Intel Xeon).", "pymatgen, Ewald sums of magnetic dipoles: 2 s on 4 vCPUs (AMD EPYC).", "Together these used 8.4 vCPU-minutes."]}}